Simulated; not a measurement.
{"formula": "LaAg2Sn2", "space_group": "P4/nmm", "property": "electric field gradients and quadrupole couplings", "method": {"name": "r²SCAN", "program": "dft", "known_error": "In our tests on 74 crystals, 83 quadrupole couplings of various elements lay typically 10% from the measured ones, and within 25% four times in five, though small ones can be far off."}, "notes": ["The gradients are for atoms at rest. Vzz is the tensor's principal value of largest size. A coupling is the size of eQVzz/h, for the isotope's tabulated quadrupole moment Q (Stone, IAEA, INDC(NDS)-0833, 2021). A site's number counts its element's sites in the structure's order.", "Spin–orbit coupling is left out, which can move the gradients at and beside Sn. In our tests it moved some heavy elements' by next to nothing, and Bi's in Bi₂Se₃ by over half."], "caution": "The crystal's structure or ground state is in some doubt; see the notes after the results.", "structure": {"origin_choice": 2, "cell": {"a": 4.59, "c": 11.695}, "sites": [["La", "2c", 0.25, 0.25, 0.2408], ["Ag", "2a", 0.75, 0.25, 0], ["Ag", "2c", 0.25, 0.25, 0.6395], ["Sn", "2b", 0.75, 0.25, 0.5], ["Sn", "2c", 0.25, 0.25, 0.8665]], "relaxed_in": "r²SCAN", "starting_structure": "a guess, made by putting other elements into another crystal's structure, and relaxing or resizing it with learned potentials"}, "values": {"sites": {"La": {"Vzz_1e21_V_per_m2": 5.28, "asymmetry": 0.0, "Vzz_axis": "along c", "isotope": "139La", "quadrupole_coupling_size_MHz": 26.3, "highest_NQR_line_MHz": 5.63}, "Ag1": {"Vzz_1e21_V_per_m2": -2.65, "asymmetry": 0.0}, "Ag2": {"Vzz_1e21_V_per_m2": -2.9, "asymmetry": 0.0}, "Sn1": {"Vzz_1e21_V_per_m2": -16.4, "asymmetry": 0.0}, "Sn2": {"Vzz_1e21_V_per_m2": 2.09, "asymmetry": 0.0}}}, "ground_state": {"method": "r²SCAN", "program": "dft", "energy_above_hull_meV_per_atom": 26, "magnetic_order": "none"}, "notes_on_the_results": {"notes": ["At Ag1, Ag2, Sn1 and Sn2, a coarser mesh of k-points may change the gradient by up to a quarter, or by 0.04 × 10²¹ V/m² where it is small.", "The remaining notes are on the crystal's structure and ground state.", "Another structure of this formula, one built by analogy with a form of LaAg₂Ge₂, in space group I4/mmm, lies 26 meV per atom below the crystal."]}, "run_times": {"this_property": ["r²SCAN single point with electric field gradients, 2 runs (10 atoms): 13 s (768 k-points) and 15 s (1,620 k-points) on 16 vCPUs (Intel Xeon)."]}}